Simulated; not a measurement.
{"formula": "Cs2Mo15S19", "space_group": "R-3c", "property": "orbital make-up of the electronic states", "method": {"name": "r²SCAN, with Löwdin's projections of the states", "program": "our DFT code", "known_error": "In our tests on 61 crystals, our DFT code and VASP agreed within 0.05 eV on a centre and 1 point on a share nine times in ten, but another choice of orbitals often changes a share by 10 to 60% of itself, and typically moves a centre by 0.1 eV, or by 0.3 for an early metal's d and 0.7 for a metal's p."}, "notes": ["Our DFT code projects the states on free atoms' orbitals, made orthogonal by Löwdin's method, and our own script averages over energy, so counts and shares are approximate.", "A shell's centre is the mean energy of the middle 80% of its filled states, over all its element's atoms, and its marks are the means around their 10% and 90% points. Its count includes its share of the bonds, so a formally empty shell has one too.", "Energies are from the Fermi level, and states are counted down to −17 eV. A shell may have gaps between its marks, so its centre is a mean and needn't be a level. Weight in a distant band can pull a mark far out, and the centre too.", "Densities of states are of both spins, and are converged to about 5%, except beside narrow peaks and in dips. Those at the Fermi level are averaged over about 0.1 eV, so beside a steep edge they take in its tail.", "The empty d shell of Cs isn't projected on, though those of Ca, Sr and Ba are. So the other atoms' figures take in part of that weight, and can read up to about a fifth higher than they would beside one of those three.", "The rest of the states lies in shells that aren't named, such as most elements' outer s, or in no orbital, as between the atoms. Most metals' empty p shells aren't projected on, so their neighbours' counts and shares take in part of that weight.", "These states are calculated without spin–orbit coupling, which would split Cs 5p."], "caution": "The crystal's structure or ground state is in some doubt; see the notes after the results.", "values": {"filled_shells": {"Cs 5p": {"electrons_per_atom": 6.0, "centre_eV": -8.22, "lower_mark_eV": -8.3, "upper_mark_eV": -7.3}, "Mo 4d": {"electrons_per_atom": 5.1, "centre_eV": -2.64, "lower_mark_eV": -6.8, "upper_mark_eV": -0.4}, "S 3p": {"electrons_per_atom": 4.5, "centre_eV": -3.62, "lower_mark_eV": -5.6, "upper_mark_eV": -1.2}}, "states_at_the_fermi_level_per_eV_per_atom": 0.4, "mean_states_per_eV_per_atom_in_ranges_from_the_fermi_level": {"−1.5 to 0 eV": 0.75, "−0.3 to 0 eV": 0.71, "0 to 0.3 eV": 0.42, "0 to 1.5 eV": 0.18}, "shares_at_the_fermi_level_percent": {"Mo 4d": 67, "S 3p": 30, "the rest": 4}, "states_at_the_fermi_level_per_eV_per_atom_of_its_element": {"Mo 4d": 0.63, "S 3p": 0.22}}, "structure": {"cell": {"a": 9.579, "c": 56.645}, "sites": [["Cs", "12c", 0, 0, 0.1139], ["Mo", "18e", 0.162, 0, 0.25], ["Mo", "36f", 0.0049, 0.1619, 0.7099], ["Mo", "36f", 0.0158, 0.1679, 0.9799], ["S", "12c", 0, 0, 0.0529], ["S", "12c", 0, 0, 0.177], ["S", "18e", 0.7027, 0, 0.25], ["S", "36f", 0.0118, 0.2996, 0.2861], ["S", "36f", 0.0236, 0.3842, 0.6833]], "relaxed_in": "r²SCAN", "starting_structure": "a measured one from the Crystallography Open Database"}, "ground_state": {"method": "r²SCAN", "program": "our DFT code", "energy_above_hull_meV_per_atom": 19, "magnetic_order": "antiferromagnetic", "kind_of_order_is_decided_in_this_method": false}, "notes_on_the_results": {"notes": ["Within 1.5 eV of the Fermi level the density of states, per eV and atom and averaged over about 0.1 eV, is highest (0.99) at −0.75 eV. It stays above half of that from −1.38 to −0.08 eV. Unaveraged, it is under 0.002, as in a gap or a very light band, from about +0.98 to +1.38 eV.", "The remaining notes are on the crystal's structure and ground state.", "The magnetic order is undecided, since the lowest states are too close to rank with confidence. DFT often gives a metal weak moments that the real one lacks, so this one's may not be real."]}, "run_times": {"this_property": ["Our DFT code, r²SCAN single point with density of states (144 atoms, 48 k-points, 196-point k-mesh for the density of states, spin-polarised): 4.7 h on 32 vCPUs (Intel Xeon)."]}}